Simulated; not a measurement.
{"formula": "Ce2CoNi2", "space_group": "C2/m", "property": "Bader charges", "method": {"name": "r²SCAN, with Bader's analysis of the density", "program": "our DFT code", "known_error": "In our tests on over 100 crystals, our DFT code's and VASP's mean charges of an element differed by 0.01 e in the median, and by about 0.3 e at most, in perchlorates, where our DFT code's match a calculation with all the electrons."}, "notes": ["A Bader charge is not an oxidation state: in a salt it's usually smaller, and in an alloy it also counts how the atoms share the space.", "Our own script averages the atoms' charges, and gives any maximum of the density on a bond between two like atoms of a non-metal or metalloid to those atoms.", "Electrons between the atoms, as in an electride, count as an atom's unless the density has a maximum there.", "The remaining notes are on the crystal's structure and ground state.", "r²SCAN leaves the 4f electron of trivalent Ce at the Fermi level, which can make an insulator a metal. A partly filled 4f shell has several states in r²SCAN, and a calculation can end in one that is up to 0.1 eV per atom above the lowest. r²SCAN puts the magnetic metals Cr, Fe and Co too low in energy beside many of their compounds, so one that has been made can seem unstable, most of all where that element is among its competing phases.", "r²SCAN can give a metal moments that are too large, or that the real one lacks, and can choose the wrong order."], "caution": "The crystal's structure or ground state is in some doubt; see the notes after the results.", "structure": {"cell": {"a": 8.382, "b": 4.512, "c": 4.821, "beta": 109.1}, "sites": [["Ce", "4i", 0.1779, 0, 0.699], ["Co", "2a", 0, 0, 0], ["Ni", "4i", 0.4708, 0, 0.7426]], "relaxed_in": "r²SCAN", "starting_structure": "a calculated one from the Alexandria database"}, "values": {"mean_charges_e": {"Ce": 1.01, "Co": -0.67, "Ni": -0.68}, "mean_basin_volumes_Å3": {"Ce": 19.8, "Co": 16.1, "Ni": 15.2}}, "ground_state": {"method": "r²SCAN", "program": "our DFT code", "energy_above_hull_meV_per_atom": 63, "magnetic_order": "ferrimagnetic", "kind_of_order_is_decided_in_this_method": false}, "notes_on_the_results": {"notes": ["The remaining notes are on the crystal's structure and ground state.", "The magnetic order is undecided, since the lowest states are too close to rank with confidence."]}, "run_times": {"this_property": ["Our DFT code, r²SCAN single point with Bader charges (5 atoms, 1,080 k-points, spin-polarised): 36 s on 16 vCPUs (AMD EPYC)."]}}